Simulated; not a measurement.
{"material": "amorphous Si₆₇B₂₁Al₁₂ oxide", "family": "silicate glasses and oxynitrides", "design": {"base": "Si", "second": "B", "second_percent": 21, "third": "Al", "third_percent": 12, "fourth": null, "fourth_percent": 0, "nitrogen": 0}, "nominal_atomic_percent": {"Al": 4.23, "B": 7.41, "O": 64.73, "Si": 23.63}, "method": "One cell of this glass, which learned potentials quenched from the melt and DFT then relaxed. One cell's values scatter about the glass's. Springs kept the hot anions from pairing. So fast a quench leaves more disorder than a real glass has, and the composition may really crystallise or unmix. VASP then calculated the cells in r²SCAN+rVV10 at one k-point, without spin. A cell counts as relaxed if no force is over 0.15 eV/Å. A learned potential proposes how the ions follow a strain or a field, and directions in which it slides are pinned. That can leave one cell's modulus a fifth too high. The moduli are Voigt's averages, an upper bound. Neighbours are counted within 1.32 times the cation's usual distance to its three nearest anions, and their means are over the cations. The mean bond length averages each kind of bond's median. The formation energy is from the elements' crystals and molecules, whose runs had their own cutoff and k-meshes, with no correction. The electrons' responses are plain r²SCAN's. The spectrum is of independent electrons on a finer mesh, with the empty bands raised by HSE06's shift. Tauc's line is fitted where α is 30,000 to 200,000 per cm, and no gap is given where it ends well below the cells' lowest transitions. The index is at 633 nm, from ε∞ in a finite field, with that spectrum's dispersion.", "check_against_measurements": {"summary": "Against measurements on dense films and bulk glasses of oxides and oxynitrides, this method's mean error, and its root-mean-square error in a change, were: density 1% low and 5% (45 cases); Young's modulus 18% low and 21% (29 cases); index 1% high and 3% (34 cases); dielectric constant κ 3% low and 37% (76 cases); Tauc gap 13% low and 23% (31 cases, and 1 with no value). Over amorphous materials of all sorts, they were 1% high and 2% for 50 bond lengths, and 1% high and 13% for 53 coordination numbers. No formation energy or thermal conductivity was compared.", "properties": {"density": {"bar": "met", "least_change_taken_as_resolved": "12%"}, "Young's modulus": {"bar": "missed, with an error in a change of 21% (23% among films), against a bar of 11% and 64% for predicting no change", "least_change_taken_as_resolved": "26%"}, "refractive index": {"bar": "missed, with an error in a change of 4.1% among films, against a bar of 3.5% and 19% for predicting no change", "least_change_taken_as_resolved": "7%"}, "dielectric constant κ": {"bar": "missed, with an error in a change of 37% (45% among films), against a bar of 15% and 90% for predicting no change", "least_change_taken_as_resolved": "57%"}, "Tauc gap": {"bar": "missed, with an error in a change of 23%, against a bar of 9% and 39% for predicting no change", "least_change_taken_as_resolved": "26%"}, "mean bond length": {"bar": "missed, with an error in a change of 2.7% among films, against a bar of 2% and 22% for predicting no change", "least_change_taken_as_resolved": "4%"}, "mean coordination number": {"bar": "missed, with an error in a change of 13% (15% among films), against a bar of 10% and 69% for predicting no change", "least_change_taken_as_resolved": "17%"}}}, "atoms_in_the_cell": {"Al": 4, "B": 8, "O": 66, "Si": 24}, "density_g_per_cm3": 2.177, "youngs_modulus_gpa": 56.286, "mean_coordination": 3.778, "mean_bond_length_angstrom": 1.591, "formation_energy_ev_per_atom": -2.877, "static_dielectric_constant": 4.083, "refractive_index": 1.475, "tauc_gap_ev": 7.445, "bulk_modulus_gpa": 41.112, "shear_modulus_gpa": 22.128, "electronic_dielectric_constant": 2.153, "hse06_gap_between_levels_at_gamma_ev": 6.012, "failures": [], "structure_from_the_learned_potential": {"cubic_cell_side_angstrom": 11.377, "positions_angstrom": {"Al": [[3.154, 5.698, 6.77], [9.494, 7.435, 7.069], [9.326, 7.909, 4.321], [4.297, 8.831, 2.082]], "B": [[3.735, 1.864, 3.193], [5.259, 11.289, 2.844], [0.478, 6.323, 7.021], [9.737, 0.74, 1.096], [2.801, 10.454, 6.404], [6.833, 7.314, 5.851], [6.428, 5.2, 2.82], [8.774, 1.345, 3.473]], "O": [[6.134, 5.879, 9.407], [1.43, 5.546, 6.536], [3.927, 5.913, 5.262], [0.886, 3.778, 8.781], [9.886, 4.385, 3.718], [5.207, 3.32, 9.407], [11.25, 10.353, 9.785], [4.116, 10.182, 9.823], [8.094, 2.53, 3.551], [10.0, 9.068, 7.934], [10.069, 8.061, 10.391], [8.282, 8.885, 3.408], [6.375, 0.363, 5.737], [2.13, 9.528, 7.12], [9.728, 3.354, 8.415], [2.145, 11.355, 5.566], [3.418, 8.736, 0.594], [4.828, 1.756, 7.241], [6.327, 7.266, 7.122], [4.213, 10.546, 2.591], [8.642, 10.217, 9.84], [5.214, 5.712, 3.005], [10.511, 6.104, 6.81], [6.064, 7.422, 4.776], [6.585, 10.983, 2.821], [8.188, 9.825, 1.046], [7.289, 4.979, 3.888], [10.993, 0.41, 0.652], [7.259, 4.002, 7.962], [8.678, 0.825, 0.211], [9.542, 0.94, 2.427], [8.241, 7.3, 5.746], [9.132, 3.773, 1.216], [8.395, 7.037, 8.702], [6.028, 8.566, 1.907], [7.438, 3.875, 10.582], [10.455, 5.625, 9.551], [0.742, 7.463, 7.793], [8.674, 3.859, 5.862], [3.367, 7.161, 7.758], [2.641, 2.497, 3.217], [4.15, 10.597, 6.484], [8.272, 1.651, 7.063], [0.698, 1.357, 9.786], [10.971, 3.53, 10.926], [6.242, 8.569, 9.43], [10.582, 6.878, 3.703], [10.247, 8.722, 5.601], [3.787, 7.857, 3.414], [8.8, 0.574, 4.593], [11.002, 11.242, 6.265], [8.5, 10.489, 6.596], [6.791, 4.888, 1.54], [6.39, 10.906, 10.793], [6.036, 10.939, 8.212], [3.768, 4.193, 7.394], [2.983, 2.16, 8.965], [1.07, 1.783, 7.165], [0.985, 4.53, 3.832], [8.528, 6.098, 11.318], [1.963, 10.816, 11.199], [0.245, 2.788, 2.041], [11.194, 5.311, 1.653], [2.104, 8.635, 9.641], [0.551, 1.861, 4.586], [4.891, 1.348, 3.155]], "Si": [[1.014, 2.952, 3.472], [6.477, 4.278, 9.347], [10.001, 9.432, 9.556], [1.425, 2.255, 8.665], [5.683, 10.115, 9.553], [6.661, 7.214, 8.682], [0.842, 0.877, 5.871], [9.364, 6.659, 10.075], [8.52, 3.226, 7.333], [2.18, 8.169, 8.088], [11.052, 5.42, 3.298], [2.903, 9.544, 10.717], [5.294, 0.249, 6.948], [4.195, 2.917, 8.198], [0.563, 0.077, 10.746], [4.657, 6.753, 4.16], [10.811, 4.061, 9.397], [7.945, 10.813, 11.181], [7.243, 9.484, 2.342], [7.975, 4.648, 0.51], [10.029, 10.015, 6.516], [7.955, 0.499, 5.972], [10.756, 3.841, 1.106], [8.46, 3.939, 4.266]]}}, "structure_relaxed_by_dft": {"cubic_cell_side_angstrom": 11.365, "positions_angstrom": {"Al": [[3.147, 5.684, 6.765], [9.489, 7.428, 7.061], [9.321, 7.902, 4.318], [4.293, 8.834, 2.091]], "B": [[3.748, 1.868, 3.187], [5.277, 11.286, 2.843], [0.465, 6.288, 7.006], [9.719, 0.752, 1.089], [2.777, 10.429, 6.4], [6.823, 7.32, 5.851], [6.438, 5.207, 2.822], [8.756, 1.355, 3.462]], "O": [[6.128, 5.867, 9.401], [1.426, 5.52, 6.518], [3.934, 5.904, 5.267], [0.897, 3.791, 8.766], [9.904, 4.358, 3.712], [5.23, 3.293, 9.387], [11.23, 10.361, 9.756], [4.094, 10.158, 9.798], [8.072, 2.541, 3.532], [9.982, 9.055, 7.926], [10.066, 8.059, 10.384], [8.281, 8.883, 3.409], [6.356, 0.338, 5.718], [2.106, 9.509, 7.13], [9.732, 3.321, 8.401], [2.117, 11.32, 5.554], [3.414, 8.739, 0.605], [4.814, 1.748, 7.217], [6.316, 7.265, 7.123], [4.225, 10.543, 2.603], [8.621, 10.203, 9.825], [5.218, 5.71, 3.014], [10.483, 6.073, 6.799], [6.054, 7.432, 4.774], [6.604, 10.982, 2.815], [8.181, 9.807, 1.032], [7.314, 5.005, 3.881], [10.974, 0.425, 0.635], [7.275, 4.024, 7.947], [8.653, 0.831, 0.204], [9.521, 0.945, 2.417], [8.231, 7.312, 5.75], [9.134, 3.761, 1.215], [8.382, 7.04, 8.703], [6.021, 8.563, 1.911], [7.45, 3.875, 10.567], [10.426, 5.613, 9.531], [0.72, 7.432, 7.79], [8.683, 3.837, 5.849], [3.345, 7.143, 7.759], [2.646, 2.483, 3.207], [4.126, 10.58, 6.478], [8.237, 1.64, 7.068], [0.695, 1.369, 9.764], [10.965, 3.528, 10.91], [6.231, 8.56, 9.435], [10.571, 6.863, 3.715], [10.243, 8.715, 5.597], [3.778, 7.858, 3.42], [8.785, 0.593, 4.594], [10.973, 11.253, 6.286], [8.482, 10.466, 6.582], [6.79, 4.883, 1.54], [6.368, 10.896, 10.786], [6.021, 10.925, 8.201], [3.771, 4.193, 7.401], [2.99, 2.159, 8.966], [1.099, 1.789, 7.15], [1.01, 4.525, 3.822], [8.528, 6.095, 11.322], [1.953, 10.808, 11.176], [0.253, 2.78, 2.033], [11.187, 5.311, 1.649], [2.08, 8.61, 9.647], [0.543, 1.863, 4.582], [4.903, 1.353, 3.153]], "Si": [[1.018, 2.944, 3.463], [6.487, 4.27, 9.334], [9.987, 9.428, 9.545], [1.433, 2.265, 8.652], [5.666, 10.105, 9.545], [6.651, 7.208, 8.682], [0.834, 0.881, 5.866], [9.357, 6.656, 10.074], [8.521, 3.214, 7.321], [2.155, 8.149, 8.091], [11.058, 5.413, 3.296], [2.887, 9.531, 10.709], [5.277, 0.236, 6.931], [4.2, 2.905, 8.188], [0.556, 0.091, 10.724], [4.654, 6.753, 4.161], [10.804, 4.051, 9.381], [7.926, 10.807, 11.166], [7.246, 9.477, 2.339], [7.977, 4.639, 0.515], [10.016, 10.007, 6.514], [7.936, 0.493, 5.965], [10.758, 3.839, 1.101], [8.465, 3.938, 4.256]]}}, "run_times": ["melt and quench on the learned potential PET-MAD-S 1.6 (with VASP's single points, to correct its pressure), 6 runs (102 atoms): 3,004 to 6,319 s each on 4 vCPUs (AMD EPYC, Intel Xeon).", "r²SCAN+rVV10 relaxation in VASP, 6 runs (102 atoms): 223 to 921 s each on 16 vCPUs (AMD EPYC, Intel Xeon).", "r²SCAN response to a field in VASP, 4 runs (102 atoms): 682 to 1,760 s each on 16 vCPUs (AMD EPYC, Intel Xeon).", "r²SCAN+rVV10 force constants in VASP, 4 runs (102 atoms): 602 to 826 s each on 16 vCPUs (AMD EPYC).", "r²SCAN+rVV10 elastic constants in VASP, 6 runs (102 atoms): 654 to 1,047 s each on 16 vCPUs (AMD EPYC, Intel Xeon).", "HSE06 levels in VASP, 4 runs (102 atoms): 137 to 168 s each on 16 vCPUs (AMD EPYC, Intel Xeon).", "r²SCAN optical spectrum in VASP, 4 runs (102 atoms): 417 to 656 s each on 16 vCPUs (AMD EPYC, Intel Xeon).", "r²SCAN response to a field in VASP (again, by damped steps, as the Born charges had missed their sum rule), 3 runs (102 atoms): 944 to 2,363 s each on 16 vCPUs (AMD EPYC, Intel Xeon)."]}